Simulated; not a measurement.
{"formula": "Al2SnO4", "space_group": "Ama2", "property": "lattice thermal conductivity", "of": {"temperature_K": 600}, "method": {"name": "the phonons' Boltzmann equation with three-phonon, four-phonon and isotope scattering, and wave-like tunnelling between branches, on forces from r²SCAN", "program": "The DFT code, phono3py 4.13 and FourPhonon 1.3, with our own scripts for the force constants", "known_error": "In our test of r²SCAN near 300 K on 44 crystals that are bonded in three dimensions, it lay typically 13% above single crystals' measured values and 50% above polycrystals', and one in ten was off by a factor of 2."}, "notes": ["The crystal is taken as perfectly ordered, and any mixing of its elements on one kind of site, as in a solid solution, would usually lower the conductivity, and greatly if their masses differ widely.", "The conductivity is a mean over directions, for the perfect lattice as it is at 0 K, whether or not that survives to this temperature.", "The force constants were fitted to the forces in 100 randomly displaced supercells, with Born charges found by perturbation theory with r²SCAN.", "The strongest bonds set the cubic forces' share, which says little of a loosely held atom.", "The carriers' medians are weighted by the heat that each mode carries, and that of the free path needn't be the product of the other two. These medians follow whichever modes still carry the heat, so more scattering can raise them.", "Branches are counted from the lowest at each wavevector.", "The phonons' mesh has 630 wavevectors, and a listed mode's share of the heat is that of all its equivalent wavevectors together. The modes nearest Γ also stand for the longer waves that the mesh misses, so their shares, and those of the lowest frequencies, depend on the mesh. The four-phonon rates are sampled at random, so the lifetime and share of a mode that is scattered mostly that way can be far off.", "Tunnelling between branches is in the conductivity, and is left out of the shares of the heat and of the medians.", "An element's sites are numbered in the order in which the structure lists them.", "Wavevectors q are in the reciprocal axes of the conventional cell. After ≡ comes the shortest equivalent one.", "The values leave out spin–orbit coupling.", "The remaining notes are on the crystal's structure and ground state.", "The gap in r²SCAN is typically 20 to 30% too narrow, by our tests."], "values": {"conductivity_W_per_m_K": 2.8, "conductivity_by_axis_W_per_m_K": {"a": 2.7, "b": 2.9, "c": 2.7}, "isotopically_pure_conductivity_W_per_m_K": 2.8, "conductivity_in_100_nm_grains_W_per_m_K": 2.3, "conductivity_by_axis_within_one_100_nm_grain_W_per_m_K": {"a": 2.1, "b": 2.5, "c": 2.2}, "frequency_below_which_heat_is_carried_in_100_nm_grains_cm-1": {"50%": 79, "90%": 464}, "percent_of_heat_by_the_lowest_three_branches_in_100_nm_grains": 52, "lattice_thermal_diffusivity_mm2_per_s": 1.0, "isochoric_heat_capacity_MJ_per_m3_K": 2.64, "heat_carriers": {"median_free_path_nm": 9.2, "median_speed_km_per_s": 2.7, "median_lifetime_ps": 3.6, "percent_of_heat_capacity_that_carries_half_the_heat": 1.1}, "frequency_below_which_heat_is_carried_cm-1": {"50%": 57, "90%": 394}, "percent_of_heat_by_frequency_cm-1": {"0 to 100": 66, "100 to 200": 12, "200 to 300": 7, "300 to 400": 5, "400 to 500": 2, "500 to 600": 3, "over 600": 5}, "percent_of_heat_by_branch": {"1": 17, "2": 27, "3": 19, "4": 3, "5": 3, "6": 3, "7 to 42": 30}, "modes_that_carry_the_most_heat": [{"branch": 3, "at": "q = (1/7, 0, 0)", "equivalent_wavevectors": 2, "frequency_cm-1": 32, "speed_km_per_s": 5.1, "lifetime_ps": 34, "percent_of_heat": 3.8}, {"branch": 2, "at": "q = (1/7, 0, 0)", "equivalent_wavevectors": 2, "frequency_cm-1": 21, "speed_km_per_s": 3.6, "lifetime_ps": 62, "percent_of_heat": 3.6}, {"branch": 3, "at": "q = (0, 0, 1/9)", "equivalent_wavevectors": 2, "frequency_cm-1": 44, "speed_km_per_s": 5.6, "lifetime_ps": 13, "percent_of_heat": 2.5}, {"branch": 2, "at": "q = (1/7, 1/5, 1/9)", "equivalent_wavevectors": 8, "frequency_cm-1": 39, "speed_km_per_s": 3.2, "lifetime_ps": 13, "percent_of_heat": 2.4}, {"branch": 2, "at": "q = (1/7, 1/5, 0)", "equivalent_wavevectors": 4, "frequency_cm-1": 28, "speed_km_per_s": 2.9, "lifetime_ps": 28, "percent_of_heat": 2.3}, {"branch": 3, "at": "q = (1/7, 0, 1/9)", "equivalent_wavevectors": 4, "frequency_cm-1": 54, "speed_km_per_s": 5.0, "lifetime_ps": 9.6, "percent_of_heat": 2.3}, {"branch": 2, "at": "q = (0, 1/5, 1/9)", "equivalent_wavevectors": 4, "frequency_cm-1": 36, "speed_km_per_s": 3.4, "lifetime_ps": 20, "percent_of_heat": 2.2}, {"branch": 2, "at": "q = (0, 0, 1/9)", "equivalent_wavevectors": 2, "frequency_cm-1": 25, "speed_km_per_s": 3.2, "lifetime_ps": 33, "percent_of_heat": 2.2}], "heat_capacity_weighted_anharmonic_linewidth_percent_of_frequency": 3.5, "cubic_forces_at_classical_thermal_displacements_percent_of_harmonic": 22, "four_phonon_percent_of_heat_carrying_phonons_scattering": 23, "tunnelling_percent_of_conductivity": 19}, "structure": {"cell": {"a": 8.311, "b": 9.404, "c": 5.036}, "sites": [["Al", "8c", 0.0533, 0.1704, 0], ["Sn", "4b", 0.25, 0.051, 0.4803], ["O", "4a", 0, 0, 0.0947], ["O", "4b", 0.25, 0.1839, 0.1405], ["O", "8c", 0.0666, 0.1977, 0.6534]], "relaxed_in": "r²SCAN", "starting_structure": "a calculated one, made by putting other elements into a structure from the Materials Project or the Crystallography Open Database and relaxing it with the learned potential PET-OMat"}, "ground_state": {"method": "r²SCAN", "program": "dft", "energy_above_hull_meV_per_atom": 82, "magnetic_order": "none"}, "notes_on_the_results": {"notes": ["The conductivity would be 27% higher without four-phonon scattering, and unchanged in the relaxation-time approximation.", "Our own correction for the longest sound waves, which phono3py's mesh samples poorly, gives 10% of the conductivity.", "The grains' walls are taken to scatter every phonon. The conductivity in grains includes 0.53 W/(m K) of tunnelling, which was calculated again with the walls' scattering added to the modes' widths. The values by axis within one grain include tunnelling.", "Tunnelling isn't calculated again for the mean values without four-phonon scattering and with one isotope of each element, but is held at 0.52 W/(m K).", "By the fitted force constants, the lowest optical mode at Γ is 72 cm⁻¹, with 45% of its kinetic energy on O (31% on O3), 36% on Al and 20% on Sn; and the lowest mode of the waves that double the cell, at the zone-boundary point q = (0, 0, 1) ≡ (0, 1, 0), is 44 cm⁻¹, moving the atoms mostly along c, with 72% of its kinetic energy on Sn, 15% on O and 13% on Al. A mode can be low because its atoms are heavy, so these shares needn't show which atom is held most loosely.", "A separate calculation of its harmonic spectrum, by frozen waves, found no imaginary mode at its own wavevectors."]}, "run_times": {"this_property": ["Drawing of randomly displaced supercells: 2 s on 4 vCPUs (AMD EPYC).", "r²SCAN single point, 70 runs: from 7 s (70 atoms, 4 k-points) to 25 s (70 atoms, 2×2×2 k-mesh) on 16 vCPUs, summing to 14 min.", "r²SCAN single point, 34 runs: from 15 s (42 atoms, 6 k-points) to 28 s (56 atoms, 6 k-points) on 4 vCPUs (AMD EPYC), summing to 12 min.", "r²SCAN DFPT permittivity and Born charges with their ground state (14 atoms, 48 k-points, further k-points of its own for the field's response): 11 s on 16 vCPUs (AMD EPYC).", "phono3py and FourPhonon, phonon Boltzmann transport with three-phonon scattering and randomly sampled four-phonon processes, after a fit of force constants to given forces (14 atoms, 630 three-phonon q-points): 5.5 min on 16 vCPUs (AMD EPYC).", "Together these used 6.0 vCPU-hours."]}}